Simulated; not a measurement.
{"formula": "AgNO2", "space_group": "Imm2", "property": "electric field gradients and quadrupole couplings", "method": {"name": "r²SCAN+rVV10", "program": "dft", "known_error": "In our tests on 74 crystals, 83 quadrupole couplings of various elements lay typically 10% from the measured ones, and within 25% four times in five, though small ones can be far off."}, "notes": ["The gradients are for atoms at rest. Vzz is the tensor's principal value of largest size. A coupling is the size of eQVzz/h, for the isotope's tabulated quadrupole moment Q (Stone, IAEA, INDC(NDS)-0833, 2021).", "The remaining notes are on the crystal's structure and ground state.", "r²SCAN+rVV10 puts Cu's and Ag's filled d levels too high, so such a compound's gap is typically 0.8 to 1.5 eV too narrow, and can close."], "caution": "Some of these results are doubtful; see the notes after them.", "values": {"sites": {"Ag": {"Vzz_1e21_V_per_m2": 12.9, "asymmetry": 0.83}, "N": {"Vzz_1e21_V_per_m2": -9.46, "asymmetry": 0.18, "Vzz_axis": "along c", "isotope": "14N", "quadrupole_coupling_size_MHz": 4.67, "highest_NQR_line_MHz": 3.71}, "O": {"Vzz_1e21_V_per_m2": -17.9, "asymmetry": 0.73, "isotope": "17O", "quadrupole_coupling_size_MHz": 11.1, "highest_NQR_line_MHz": 3.06}}}, "structure": {"cell": {"a": 3.159, "b": 6.336, "c": 5.115}, "sites": [["Ag", "2a", 0, 0, 0], ["N", "2a", 0, 0, 0.4414], ["O", "4d", 0, 0.1662, 0.5738]], "relaxed_in": "r²SCAN+rVV10", "starting_structure": "a measured one from the Crystallography Open Database"}, "ground_state": {"method": "r²SCAN+rVV10", "program": "dft", "energy_above_hull_meV_per_atom": 103, "magnetic_order": "none"}, "notes_on_the_results": {"notes": ["By Löwdin's projections, N's p orbital along the axis of Vzz holds 1.36 electrons, and the two across it 0.96 each on average. These counts move charge from anions to cations, so they compare only between sites with like neighbours, and to about 0.03 electron. In our tests such counts followed large changes of a gradient, but not always those of about 10%.", "Where the asymmetry is near 1, Vzz's sign and axis say little.", "The remaining notes are on the crystal's structure and ground state.", "Its volume ends 9% smaller and its cell's a ends 10% shorter than in the measured structure from which it began, which is beyond the usual error.", "The crystal's strongest bonds, judged by their lengths, formed chains before its relaxation, and now form a three-dimensional network."]}, "run_times": {"this_property": ["r²SCAN+rVV10 single point with electric field gradients (4 atoms, 720 k-points): 7 s on 4 vCPUs (AMD EPYC).", "r²SCAN+rVV10 single point (4 atoms, 720 k-points): 4 s on 4 vCPUs (AMD EPYC).", "Together these used 44 vCPU-seconds."]}}